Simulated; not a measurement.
{"formula": "Ni21Al2B6", "space_group": "Fm-3m", "property": "Bader charges", "method": {"name": "r²SCAN, with Bader's analysis of the density", "program": "our DFT code", "known_error": "In our tests on over 100 crystals, our DFT code's and VASP's mean charges of an element differed by 0.01 e in the median, and by about 0.3 e at most, in perchlorates, where our DFT code's match a calculation with all the electrons."}, "notes": ["Sites are numbered by element in the order of the structure's list, and are given only where an element's atoms differ by 0.05 e or more.", "A Bader charge is not an oxidation state: in a salt it's usually smaller, and in an alloy it also counts how the atoms share the space.", "Our own script averages the atoms' charges, and gives any maximum of the density on a bond between two like atoms of a non-metal or metalloid to those atoms.", "Electrons between the atoms, as in an electride, count as an atom's unless the density has a maximum there.", "The remaining notes are on the crystal's structure and ground state.", "r²SCAN can give a metal moments that are too large, or that the real one lacks, and can choose the wrong order."], "structure": {"cell": {"a": 10.359}, "sites": [["Ni", "4a", 0, 0, 0], ["Ni", "32f", 0.3826, 0.3826, 0.3826], ["Ni", "48h", 0, 0.169, 0.169], ["Al", "8c", 0.25, 0.25, 0.25], ["B", "24e", 0.2733, 0, 0]], "relaxed_in": "r²SCAN", "starting_structure": "a calculated one from the Materials Project"}, "values": {"mean_charges_e": {"Ni": -0.1, "Al": 1.92, "B": -0.28}, "charges_of_unlike_sites_e": {"Ni1": 0.18, "Ni2": -0.26, "Ni3": -0.02}, "mean_basin_volumes_Å3": {"Ni": 10.6, "Al": 6.2, "B": 7.0}}, "ground_state": {"method": "r²SCAN", "program": "our DFT code", "energy_above_hull_meV_per_atom": 0, "magnetic_order": "ferromagnetic"}, "run_times": {"this_property": ["Our DFT code, r²SCAN single point with Bader charges (29 atoms, 8×8×8 k-mesh, spin-polarised): 2.4 min on 16 vCPUs (Intel Xeon)."]}}